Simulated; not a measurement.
{"formula": "Pd3Se2", "space_group": "R32", "property": "electric field gradients and quadrupole couplings", "method": {"name": "r²SCAN", "program": "dft", "known_error": "In our tests on 74 crystals, 83 quadrupole couplings of various elements lay typically 10% from the measured ones, and within 25% four times in five, though small ones can be far off."}, "notes": ["The gradients are for atoms at rest. Vzz is the tensor's principal value of largest size."], "caution": "The crystal's structure or ground state is in some doubt; see the notes after the results.", "structure": {"cell": {"a": 6.458, "c": 7.854}, "sites": [["Pd", "9d", 0.2504, 0, 0], ["Se", "6c", 0, 0, 0.2528]], "relaxed_in": "r²SCAN", "starting_structure": "a calculated one from the Open Quantum Materials Database"}, "values": {"sites": {"Pd": {"Vzz_1e21_V_per_m2": null}, "Se": {"Vzz_1e21_V_per_m2": 2.44, "asymmetry": 0.0, "Vzz_axis": "along c"}}}, "ground_state": {"method": "r²SCAN", "program": "dft", "energy_above_hull_meV_per_atom": 16, "magnetic_order": "none"}, "notes_on_the_results": {"notes": ["In 10²¹ V/m², Vzz comes out as +2.52 (asymmetry 0.28) at Pd. That isn't given as a value, since it's what is left of large parts that cancel, on which our codes have disagreed.", "By Löwdin's projections, Se's p orbital along the axis of Vzz holds 1.43 electrons, and the two across it 1.46 each on average. These counts move charge from anions to cations, so they compare only between sites with like neighbours, and to about 0.03 electron. In our tests an imbalance of under 0.2 electron followed the gradient poorly.", "The remaining notes are on the crystal's structure and ground state.", "Learned potentials relaxed some other structures of this formula and put them higher, and DFT didn't calculate them, so one may still be lower."]}, "run_times": {"this_property": ["r²SCAN single point with electric field gradients (5 atoms, 4,394 k-points): 16 s on 16 vCPUs (AMD EPYC).", "r²SCAN single point with electric field gradients (5 atoms, 2,048 k-points): 19 s on 4 vCPUs (AMD EPYC).", "r²SCAN single point (5 atoms, 1,024 k-points): 20 s on 4 vCPUs (AMD EPYC).", "Together these used 6.9 vCPU-minutes."]}}